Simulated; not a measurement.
{"formula": "Zr2Co4P3", "space_group": "P-62m", "property": "electric field gradients and quadrupole couplings", "method": {"name": "r²SCAN", "program": "dft", "known_error": "In our tests on 74 crystals, none a known magnet or with a U, 83 quadrupole couplings lay typically 10% from the measured ones, but small ones can be far off, and in four salts with nearly degenerate d orbitals Fe's Mössbauer splittings were mostly 1.6 to 3 times too large."}, "notes": ["The gradients are for atoms at rest. Vzz is the tensor's principal value of largest size. A coupling is the size of eQVzz/h, for the isotope's tabulated quadrupole moment Q (Stone, IAEA, INDC(NDS)-0833, 2021). A site's number counts its element's sites in the structure's order.", "The gradients are those of the magnetic state, whose order, uneven filling of the orbitals or slight distortion can give a site a gradient or an asymmetry that the structure's symmetry forbids. Where it makes a site's atoms differ, the largest is given. An NQR line leaves out the hyperfine field of that order, which would split it.", "The remaining notes are on the crystal's structure and ground state.", "r²SCAN can give a metal moments that are too large, or that the real one lacks, and can choose the wrong order."], "caution": "Some of these results are doubtful; see the notes after them.", "values": {"sites": {"Zr1": {"Vzz_1e21_V_per_m2": 0.98, "asymmetry": 0.0, "isotope": "91Zr", "quadrupole_coupling_size_MHz": 4.15, "highest_NQR_line_MHz": 1.25}, "Zr2": {"Vzz_1e21_V_per_m2": -4.63, "asymmetry": 0.39, "isotope": "91Zr", "quadrupole_coupling_size_MHz": 19.7, "highest_NQR_line_MHz": 5.74}, "Zr3": {"Vzz_1e21_V_per_m2": -1.07, "asymmetry": 0.82, "isotope": "91Zr", "quadrupole_coupling_size_MHz": 4.56, "highest_NQR_line_MHz": 1.24}, "Co1": {"Vzz_1e21_V_per_m2": -1.78, "asymmetry": 0.0, "Vzz_axis": "along c", "isotope": "59Co", "quadrupole_coupling_size_MHz": 18.1, "highest_NQR_line_MHz": 3.88}, "Co2": {"Vzz_1e21_V_per_m2": -2.98, "asymmetry": 0.88, "Vzz_axis": "at right angles to c", "isotope": "59Co", "quadrupole_coupling_size_MHz": 30.3, "highest_NQR_line_MHz": 5.96}, "Co3": {"Vzz_1e21_V_per_m2": -2.72, "asymmetry": 0.53, "Vzz_axis": "at right angles to c", "isotope": "59Co", "quadrupole_coupling_size_MHz": 27.6, "highest_NQR_line_MHz": 5.74}, "Co4": {"Vzz_1e21_V_per_m2": 4.27, "asymmetry": 0.27, "Vzz_axis": "at right angles to c", "isotope": "59Co", "quadrupole_coupling_size_MHz": 43.3, "highest_NQR_line_MHz": 9.22}, "P1": {"Vzz_1e21_V_per_m2": 2.58, "asymmetry": 0.73}, "P2": {"Vzz_1e21_V_per_m2": 3.0, "asymmetry": 0.13}, "P3": {"Vzz_1e21_V_per_m2": 1.94, "asymmetry": 0.55}}}, "structure": {"cell": {"a": 12.015, "c": 3.653}, "sites": [["Zr", "2c", "1/3", "2/3", 0], ["Zr", "3f", 0.4423, 0, 0], ["Zr", "3g", 0.8242, 0, 0.5], ["Co", "1a", 0, 0, 0], ["Co", "3g", 0.2772, 0, 0.5], ["Co", "6j", 0.1805, 0.373, 0], ["Co", "6k", 0.1261, 0.6439, 0.5], ["P", "3f", 0.1759, 0, 0], ["P", "3f", 0.6541, 0, 0], ["P", "6k", 0.1743, 0.4807, 0.5]], "relaxed_in": "r²SCAN", "starting_structure": "a calculated one from the Materials Project"}, "ground_state": {"method": "r²SCAN", "program": "dft", "energy_above_hull_meV_per_atom": 0, "magnetic_order": "ferromagnetic", "kind_of_order_is_decided_in_this_method": false}, "notes_on_the_results": {"notes": ["By Löwdin's projections, Co2's d orbitals hold 8.00 electrons, and dxy + dx²−y² − (dxz + dyz)/2 − dz² is −0.04, with z along the axis of Vzz; Co3's d orbitals hold 8.02 electrons, and dxy + dx²−y² − (dxz + dyz)/2 − dz² is −0.02, with z along the axis of Vzz; Co4's d orbitals hold 8.01 electrons, and dxy + dx²−y² − (dxz + dyz)/2 − dz² is +0.14, with z along the axis of Vzz. These counts move charge from anions to cations, so they compare only between sites with like neighbours, and to about 0.03 electron. A positive imbalance makes Vzz more positive, but uneven p orbitals, which aren't counted, often outweigh it.", "At Zr1, Zr2, Zr3, P1, P2 and P3, a coarser mesh of k-points may change the gradient by up to a quarter, or by 0.04 × 10²¹ V/m² where it is small.", "Where the asymmetry is near 1, Vzz's sign and axis say little.", "The remaining notes are on the crystal's structure and ground state.", "The magnetic order is undecided, since the lowest states are too close to rank with confidence."]}, "run_times": {"this_property": ["r²SCAN single point with electric field gradients, 2 runs (36 atoms, spin-polarised): 4.5 min (176 k-points) and 5.6 min (350 k-points) on 16 vCPUs (AMD EPYC).", "r²SCAN single point (36 atoms, 224 k-points, spin-polarised): 5.1 min on 16 vCPUs (AMD EPYC).", "Together these used 4.1 vCPU-hours."]}}